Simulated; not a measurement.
{"formula": "Ba4Pd2CuZn", "space_group": "P-6m2", "property": "electric field gradients and quadrupole couplings", "method": {"name": "r²SCAN+rVV10", "program": "our DFT code", "known_error": "In our tests on 74 crystals, 83 quadrupole couplings of various elements lay typically 10% from the measured ones, and within 25% four times in five, though small ones can be far off."}, "notes": ["The gradients are for atoms at rest. Vzz is the tensor's principal value of largest size. A coupling is the size of eQVzz/h, for the isotope's tabulated quadrupole moment Q (Stone, IAEA, INDC(NDS)-0833, 2021). A site's number counts its element's sites in the structure's order."], "caution": "Some of these results are doubtful; see the notes after them.", "values": {"sites": {"Ba1": {"Vzz_1e21_V_per_m2": -3.74, "asymmetry": 0.0, "isotope": "137Ba", "quadrupole_coupling_size_MHz": 21.4, "highest_NQR_line_MHz": 10.7}, "Ba2": {"Vzz_1e21_V_per_m2": -3.22, "asymmetry": 0.0, "isotope": "137Ba", "quadrupole_coupling_size_MHz": 18.4, "highest_NQR_line_MHz": 9.19}, "Pd1": {"Vzz_1e21_V_per_m2": 8.94, "asymmetry": 0.0, "isotope": "105Pd", "quadrupole_coupling_size_MHz": 143, "highest_NQR_line_MHz": 42.8}, "Pd2": {"Vzz_1e21_V_per_m2": 7.59, "asymmetry": 0.0, "isotope": "105Pd", "quadrupole_coupling_size_MHz": 121, "highest_NQR_line_MHz": 36.4}, "Cu": {"Vzz_1e21_V_per_m2": 6.66, "asymmetry": 0.0, "Vzz_axis": "along c", "isotope": "63Cu", "quadrupole_coupling_size_MHz": 35.4, "highest_NQR_line_MHz": 17.7}, "Zn": {"Vzz_1e21_V_per_m2": 7.01, "asymmetry": 0.0, "isotope": "67Zn", "quadrupole_coupling_size_MHz": 20.7, "highest_NQR_line_MHz": 6.21}}}, "structure": {"cell": {"a": 4.505, "c": 16.578}, "sites": [["Ba", "2g", 0, 0, 0.3709], ["Ba", "2h", "1/3", "2/3", 0.122], ["Pd", "1e", "2/3", "1/3", 0], ["Pd", "1f", "2/3", "1/3", 0.5], ["Cu", "1a", 0, 0, 0], ["Zn", "1d", "1/3", "2/3", 0.5]], "relaxed_in": "r²SCAN+rVV10", "starting_structure": "a calculated one from the Open Quantum Materials Database"}, "ground_state": {"method": "r²SCAN+rVV10", "program": "our DFT code", "energy_above_hull_meV_per_atom": 4, "magnetic_order": "none"}, "notes_on_the_results": {"notes": ["By Löwdin's projections, Cu's d orbitals hold 9.78 electrons, and dxy + dx²−y² − (dxz + dyz)/2 − dz² is 0.00, with z along the axis of Vzz. These counts move charge from anions to cations, so they compare only between sites with like neighbours, and to about 0.03 electron. A positive imbalance makes Vzz more positive, but uneven p orbitals, which aren't counted, often outweigh it.", "The gradient at Pd1 and Pd2 is what is left of large parts that cancel. In our repeats of gradients over 0.3 × 10²¹ V/m² that passed our other checks, our DFT code's and VASP's sizes differed by over a quarter at 3 of 36 sites of Pd and 12 of 55 of Pt.", "At Ba1, Ba2, Pd1, Pd2 and Zn, a coarser mesh of k-points may change the gradient by up to a quarter, or by 0.04 × 10²¹ V/m² where it is small.", "The remaining notes are on the crystal's structure and ground state.", "No moments are counted, by the atomic spheres and the net moment, but the run that gives the ground state's energy is spin-polarised, which the real crystal may not be. Its spin density's absolute value adds up to 0.13 μB per atom. Other results here may be for a state without spin."]}, "run_times": {"this_property": ["Our DFT code, r²SCAN+rVV10 single point with electric field gradients, 2 runs (8 atoms): 20 s (1,620 k-points) and 26 s (784 k-points) on 16 vCPUs (AMD EPYC).", "Our DFT code, r²SCAN+rVV10 single point (8 atoms, 363 k-points, spin-polarised): 3.9 min on 16 vCPUs (AMD EPYC).", "Together these used 75 vCPU-minutes."]}}